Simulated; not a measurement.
{"formula": "CrCoB", "space_group": "Pnma", "property": "altermagnetism and spin splitting", "method": {"name": "r²SCAN", "program": "dft", "known_error": "Its classing of a given order agreed with a second analysis for all 137 antiferromagnets in our tests, so it is as sure as the calculated order and structure."}, "notes": ["In the calculated order, spins are opposed in half of the Cr–Cr pairs at 2.73 Å and in all at 2.89 Å. The real crystal's pattern can be another.", "The remaining notes are on the crystal's structure and ground state.", "r²SCAN puts the magnetic metals Cr, Fe and Co too low in energy beside many of their compounds, so one that has been made can seem unstable, most of all where that element is among its competing phases.", "r²SCAN can give a metal moments that are too large, or that the real one lacks, and can choose the wrong order."], "caution": "The crystal's structure or ground state is in some doubt; see the notes after the results.", "structure": {"cell": {"a": 5.461, "b": 3.202, "c": 6.321}, "sites": [["Cr", "4c", 0.024, 0.25, 0.174], ["Co", "4c", 0.1522, 0.25, 0.5558], ["B", "4c", 0.2761, 0.25, 0.8729]], "relaxed_in": "r²SCAN", "starting_structure": "a calculated one from the Open Quantum Materials Database"}, "values": {"is_altermagnet": false, "largest_spin_moment_within_a_sphere_μB": 1.94, "best_other_order_less_best_altermagnet_meV_per_magnetic_atom": -12}, "ground_state": {"method": "r²SCAN", "program": "dft", "energy_above_hull_meV_per_atom": 60, "magnetic_order": "antiferromagnetic"}, "notes_on_the_results": {"notes": ["It isn't an altermagnet, since a translation takes one spin's atoms to the other's, which makes the two spins' bands the same at every k-point. Of the orders that were searched, the best altermagnet lies 12 meV per Cr higher.", "The remaining notes are on the crystal's structure and ground state.", "Learned potentials relaxed some other structures of this formula and put them higher, and DFT didn't calculate them, so one may still be lower.", "In its magnetic order, a distortion strains the crystal by up to 0.5%, which is averaged out in the structure that is given."]}}